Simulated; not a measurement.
{"formula": "C8H4Cl2S8", "space_group": "C2/m", "property": "band gap", "method": {"name": "HSE06, without phonons or spin–orbit coupling, but for the values that name the coupling", "program": "dft", "known_error": ""}, "notes": ["HSE06's band edges were sought on its k-mesh, at points where the ground state's bands lie at or near their edges, and where its own levels pointed to a narrower gap. So a place that symmetry doesn't fix is usually taken from those bands, and is only rough.", "The change that spin–orbit coupling makes to the gap is from HSE06 made self-consistent with it.", "Coordinates of k are in the reciprocal axes of the conventional cell."], "caution": "Some of these results are doubtful; see the notes after them.", "values": {"band_gap_eV": 0.1, "gap_type": "indirect", "valence_top_at": "zone-boundary point k = (1, 0, −0.5)", "conduction_bottom_at": "near k = (0, 0.25, 0)", "least_direct_gap_eV": 0.23, "least_direct_gap_at": "Γ", "band_gap_with_spin_orbit_eV": 0.1, "least_direct_gap_with_spin_orbit_eV": 0.23}, "structure": {"cell": {"a": 14.411, "b": 8.146, "c": 11.862, "beta": 103.87}, "sites": [["C", "4i", 0.0248, 0, 0.3065], ["C", "4i", 0.0846, 0, 0.4178], ["C", "4i", 0.1846, 0, 0.09], ["C", "4i", 0.3319, 0, 0.778], ["C", "8j", 0.076, 0.0852, 0.8898], ["C", "8j", 0.1945, 0.0849, 0.6072], ["H", "4i", 0.1659, 0, 0.1739], ["H", "4i", 0.263, 0, 0.1059], ["H", "4i", 0.3539, 0, 0.8728], ["H", "4i", 0.396, 0, 0.7442], ["S", "8j", 0.0133, 0.1813, 0.7661], ["S", "8j", 0.1381, 0.1862, 1.0116], ["S", "8j", 0.1235, 0.1813, 0.4894], ["S", "8j", 0.2373, 0.3159, 0.2721], ["Cl", "4i", 0.3265, 0, 0.3909], ["Cl", "4i", 0.427, 0, 0.1127]], "relaxed_in": "r²SCAN+rVV10", "starting_structure": "a measured one from the Crystallography Open Database"}, "ground_state": {"method": "r²SCAN+rVV10", "program": "dft", "energy_above_hull_meV_per_atom": 257, "band_gap_eV": 0.0, "magnetic_order": "none"}, "notes_on_the_results": {"notes": ["In so narrow a gap the coupling may have inverted the bands, which this calculation doesn't check.", "The remaining notes are on the crystal's structure and ground state.", "The crystal's relaxation moved far from the starting structure.", "Its volume ends 9% smaller and its cell's b ends 8% shorter than in the measured structure from which it began. The calculation leaves out thermal and zero-point expansion.", "The ground state's Fermi level lies about 0.9 eV below a gap of about 1.2 eV, with 4 holes between them for every 44 atoms."]}, "run_times": {"this_property": ["HSE06 single point with band energies, 5 runs (44 atoms): from 22 s (15 k-points, bands at 5 k-points) to 39 s (18 k-points, bands at 5 k-points) on 32 vCPUs (Intel Xeon), summing to 2.7 min.", "HSE06 single point with band energies, 3 runs (44 atoms, 9 k-points): from 17 s (bands at 6 k-points) to 42 s (bands at 5 k-points) on 16 vCPUs, summing to 77 s.", "r²SCAN+SOC single point with band energies (44 atoms, 48 k-points, with a search for the band edges over many further k-points): 38 s on 16 vCPUs (AMD EPYC).", "HSE06+SOC single point with band energies, 2 runs (44 atoms, 15 k-points): 7.8 min (bands at 4 k-points) and 8.7 min (bands at 5 k-points) on 8 vCPUs (Intel Xeon).", "r²SCAN single point, 2 runs (44 atoms): 6 s (18 k-points) and 12 s (144 k-points) on 16 vCPUs.", "r²SCAN single point with band energies (44 atoms, 75 k-points, bands at 113 k-points): 41 s on 16 vCPUs (Intel Xeon).", "Together these used 4.4 vCPU-hours."]}}